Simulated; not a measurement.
{"film": "amorphous MgSiO₃", "gas": "N₂", "method": "Plane-wave PAW DFT in VASP 6.6.1, at Γ, in fixed periodic cells with one neutral molecule or atom of the gas. The learned potential PET-MAD-S 1.6, with D3, proposed the sites and paths, and chose the optimiser's steps. Any structure here was then relaxed on r²SCAN+rVV10's own forces, with a cutoff of 400 eV and VASP's standard PAW datasets for most non-metals. Those settings also gave the vibrations, and leave multiple bonds such as N₂'s about 1% too long. Energies are single points at those structures, with more accurate datasets and a cutoff of 600 eV, in r²SCAN+rVV10, rev-vdW-DF2, PBE0-D3(BJ) and r²SCAN. The last lacks long-range dispersion, and any of them may prefer another site or path than the first's. Spin is assumed to be absent. Energies have no zero-point or thermal term, unless they say so.", "cells": "The film is modelled by 5 periodic cells, with no surface, which were chosen from 8 for a low energy and a wide gap. They were quenched from the melt, with springs to keep hot anions from pairing: 5 by the learned potential NEP89, under 1 GPa, at a median of about 9 K/ps. The learned potential PET-MAD-S 1.6 then annealed each briefly and kept whichever of 210 or more local disturbances lowered it, and r²SCAN+rVV10 relaxed it to zero stress. This case tried 5 of them, with their atoms relaxed again in VASP.", "check_against_measurements": "This case has no verdict of its own. r²SCAN+rVV10's medians, with zero-point energy, were compared with measurements by marks that were set beforehand. Plain, melt-quenched amorphous SiO₂ passes, against silica glass. For He, Ne, H₂, O₂, Ar and N₂ the barriers to diffusion are off by 0.11 eV (14%) on average, and the permeabilities, at 200 to 1,000 °C, by a factor of 5. With Kr too, the permeabilities' activation energies are off by 0.16 eV (19%). Ar's barriers are too high, and O₂'s and N₂'s too low. SiO₂ of ordinary density that was built by bond switching is too open: its permeabilities are about 30 times too high, and their activation energies just miss their mark of 25%. A looser set of four barriers to diffusion, whose real films may differ from these cells, is off by 44%, and misses its mark of 35%. He's in amorphous ZrSiO₄ is within 1%, and water's is too low by under 10% in SiO₂ and by about a quarter in porous SiCOH, but H₂'s in hydrogenated carbon is six times too high. Against membranes that probably have pores or defects, with no mark, the activation energies of He and H₂ in SiC:H are six to eight times too high, and in the most methylated SiCOH, He's is about 20% too high and CO₂'s a third of the measured one. So a deposited film may pass a gas far more easily than these cells do.", "known_errors": "These are of the barrier to permeation in r²SCAN+rVV10, with percentages of the values' mean size. A case's cells scatter by 0.42 eV (37%) on average, as a standard deviation, so a median of five is itself rough. In cells of 22 films, nearly all of light elements, eight k-points or single points in a second code (our DFT code) each moved it by under 0.01 eV (under 1%) on average. Relaxing at the final settings moved it by 0.02 eV (1%), mostly through one cell that fell by a fifth. In the learned potential, eight copies of the cell with one molecule lowered it by 0.04 eV (3%) on average, and by up to 0.12 eV, in the 20 that converged. A harder search from another seed gave the same value, to 0.03 eV, in 24 of 28 cells, a lower one in two, a higher one in one, and no path in one. ", "film_alone": {"atoms_in_a_cell": {"Mg": 22, "O": 66, "Si": 22}, "density_g_per_cm3": 2.81, "median_gap_at_Γ_eV": {"r²SCAN+rVV10": 4.24, "rev-vdW-DF2": 3.65, "PBE0-D3(BJ)": 6.2, "r²SCAN": 4.34}}, "definitions": "A cell's path is the lowest that was found on which the gas can go on without end, in any one direction, through the periodic film. A window is a narrow place between two voids, and a top is a maximum of the energy along a path. The barrier to permeation is the highest top's energy minus the free gas's, and is negative where the whole path lies below that. The barrier to diffusion is that top's energy minus the cell's lowest site's, for a gas that has come to equilibrium among the sites. The gas has to stay whole, with no new covalent bond, though it may bind to a metal's ion, and H₂O, NH₃, HF and H₂ to any cation. Nothing here includes pinholes, cracks, grain boundaries, pores wider than a cell or transport after a reaction, any of which can carry far more in a real film. The potential searched the windows, dropping any hop in which the gas reacts, and it alone shows that a path joins up. DFT converged those of its tops that could be the highest, and their rivals, and then relaxed to both sides of the highest. A ring is a loop of the film's bonds at that top. The gas is followed in straight lines from the top to the minima on both sides, and may cross the smallest ring well before or after the top, which counts only if that ring is still whole. A larger ring is also named if one was found around the gas at the top. A top's lowest vibration is taken for the one along the path, and is left out. The gas's vibrations are harmonic, with the film held. One whose force constant is negative or under 0.05 eV/Å² is listed as soft, and is raised to that wherever it's used. The film's strain energy is that of its atoms as they stand, with the gas taken away, minus the relaxed film's. Two of the film's atoms count as bonded up to 0.33 Å beyond their covalent radii's sum, but not a metal to a metal, Si or Ge, nor two cations that only share an edge. A bond is listed as broken or made only if their distance also changes by more than 0.5 Å.", "cells_with_a_value": 5, "doubts": ["Some of these results are doubtful; see the notes after them."], "median_barrier_to_permeation_eV": {"r²SCAN+rVV10": 2.99, "rev-vdW-DF2": 3.13, "PBE0-D3(BJ)": 3.13, "r²SCAN": 3.3}, "methods_with_dispersion_agree_on_that": {"on_the_sign": true, "spread_eV": 0.14, "as_a_percent_of_r²SCAN+rVV10's": 5}, "median_barrier_to_diffusion_eV": {"r²SCAN+rVV10": 3.18, "rev-vdW-DF2": 3.17, "PBE0-D3(BJ)": 3.24, "r²SCAN": 3.21}, "r²SCAN+rVV10's_medians_with_the_gas's_zero-point_energy_eV": {"permeation": 3.07, "diffusion": 3.21}, "rough_permeability": {"about": "By transition-state theory at each cell's highest top alone: (kT/h) × (q_top/q_gas) × exp(−E/kT) × L²/(3V) ÷ RT. E is the barrier to permeation with no zero-point energy, L the path's repeat and V the cell's volume. q_top is the partition function of the gas's vibrations there, less the lowest, and q_gas the free ideal gas's in a unit volume, both from the bottoms of their wells. Every method takes r²SCAN+rVV10's vibrations. For a dilute gas, the flux through a film is this times the difference in pressure, divided by the thickness. It leaves out other paths and tops, tunnelling, the film's own motion and any change in the film on heating. It's therefore uncertain by a power of ten at best, and by many where the barrier is high, the film is cold or the cells differ.", "median_log10_of_mol_per_m_s_Pa": {"25 °C": {"r²SCAN+rVV10": -67.4, "rev-vdW-DF2": -69.7, "PBE0-D3(BJ)": -69.9, "r²SCAN": -72.7}, "200 °C": {"r²SCAN+rVV10": -48.3, "rev-vdW-DF2": -49.8, "PBE0-D3(BJ)": -50.0, "r²SCAN": -51.7}, "400 °C": {"r²SCAN+rVV10": -38.6, "rev-vdW-DF2": -39.6, "PBE0-D3(BJ)": -39.8, "r²SCAN": -41.0}, "900 °C": {"r²SCAN+rVV10": -28.7, "rev-vdW-DF2": -29.3, "PBE0-D3(BJ)": -29.4, "r²SCAN": -30.1}}, "r²SCAN+rVV10's_in_each_cell": {"25 °C": [-72.0, -66.0, -67.4, -75.7, -61.6], "200 °C": [-51.0, -47.5, -48.3, -53.4, -44.6], "400 °C": [-40.4, -38.0, -38.6, -42.0, -35.9], "900 °C": [-29.5, -28.4, -28.7, -30.4, -27.1]}}, "by_cell": {"cell 1": {"search": "The potential tried 70 windows and relaxed 121 hops among 67 sites, in 75,235 force calls. The path repeats after 10.9 Å. DFT was run at 3 of its 11 tops, and at 9 of rival paths.", "highest_top": {"energy_above_the_free_gas_eV": {"r²SCAN+rVV10": 3.29, "rev-vdW-DF2": 3.45, "PBE0-D3(BJ)": 3.33, "r²SCAN": 3.6}, "r²SCAN+rVV10": {"it_is": "the highest of a few structures that were relaxed across the path, as no saddle converged near the proposed one", "zero-point_energy_above_the_free_gas's_eV": 0.06, "gas's_wavenumbers_per_cm": [160, 230, 280, 330, 2420], "gas's_bonds_Å": [1.116], "nearest_contacts_Å": "N···Mg 2.33, N···O 2.44, N···O 2.54, N···Mg 2.54, N···O 2.54, N···O 2.58", "gas's_Bader_charge": -0.1, "from_its_centre_to_the_untouched_film's_nearest_atom_Å": 1.32, "film's_largest_move_Å": "Mg 1.24", "film's_strain_energy_eV": 2.37, "film's_bonds_changed": {"broken": {"Mg–O": 2}, "made": {"Mg–O": 2}}, "gas's_atoms_from_its_centre_Å": "N 0.48 -0.28 -0.02; N -0.48 0.28 0.02", "film's_atoms_within_4_Å_of_that_centre": "Mg 1.20 0.92 -1.89; O -0.99 -1.63 -1.66; O 1.41 1.58 1.45; O -0.49 1.66 -2.00; O -0.75 -2.32 1.02; Mg -0.46 2.16 1.73; O -1.65 0.56 2.26; Si -1.63 -2.47 -0.36; Si 2.06 0.44 2.33; Mg -1.22 -1.34 2.62; O 1.25 -0.65 -2.95; O 0.93 -0.53 3.10; O 3.04 0.94 -1.00; Si 0.18 -1.90 -2.74; O -1.21 3.21 0.12; O 3.03 -0.57 1.55; Si -0.98 3.05 -1.46; O -3.10 -1.81 -0.15; O 3.22 -1.92 -0.78"}}, "barrier_to_diffusion_eV": {"r²SCAN+rVV10": 3.28, "rev-vdW-DF2": 3.3, "PBE0-D3(BJ)": 3.28, "r²SCAN": 3.27}, "the_step_across_that_top_in_r²SCAN+rVV10": {"gas's_move_Å": 3.5, "film's_largest_move_Å": 2.0, "smallest_ring_found_that_the_gas_passes_through": "Mg₃Si₃O₆", "top_above_the_minima_on_its_two_sides,_at_the_relaxations'_settings_eV": [2.96, 0.32]}}, "cell 2": {"search": "The potential tried 72 windows and relaxed 59 hops among 60 sites, in 42,838 force calls. The path repeats after 11.2 Å. DFT was run at 2 of its 5 tops, and at 6 of rival paths. It found a dip beside the highest, and so searched on beyond that.", "highest_top": {"energy_above_the_free_gas_eV": {"r²SCAN+rVV10": 2.9, "rev-vdW-DF2": 3.0, "PBE0-D3(BJ)": 3.13, "r²SCAN": 3.22}, "r²SCAN+rVV10": {"it_is": "a converged saddle", "zero-point_energy_above_the_free_gas's_eV": 0.08, "gas's_wavenumbers_per_cm": [260, 360, 390, 430, 2380], "gas's_bonds_Å": [1.12], "nearest_contacts_Å": "N···Mg 2.15, N···Mg 2.24, N···O 2.29, N···O 2.37, N···O 2.38, N···O 2.46", "gas's_Bader_charge": -0.25, "from_its_centre_to_the_untouched_film's_nearest_atom_Å": 1.22, "film's_largest_move_Å": "Mg 1.26", "film's_strain_energy_eV": 1.38, "film's_bonds_changed": {"broken": {"Mg–O": 6}, "made": {"Mg–O": 6}}, "gas's_atoms_from_its_centre_Å": "N -0.10 -0.01 -0.55; N 0.10 0.01 0.55", "film's_atoms_within_4_Å_of_that_centre": "Mg -1.26 -1.64 1.24; O 0.90 2.13 0.88; O -2.03 1.30 -0.98; Mg -0.26 2.56 -0.53; O -1.71 -1.86 -0.73; O 0.55 -2.47 0.73; O 1.36 -1.46 -1.73; Mg -1.14 -0.76 -2.28; O 2.77 0.11 0.54; O -2.41 0.11 1.48; Si 2.06 1.28 1.49; O 1.08 1.86 -1.92; Mg 2.41 0.38 -1.57; Si 1.30 -2.68 -0.67; Si -3.05 0.89 0.23; O 1.63 0.72 2.95; O -0.61 -1.91 3.02"}}, "barrier_to_diffusion_eV": {"r²SCAN+rVV10": 3.18, "rev-vdW-DF2": 3.17, "PBE0-D3(BJ)": 3.36, "r²SCAN": 3.21}, "the_step_across_that_top_in_r²SCAN+rVV10": {"gas's_move_Å": 0.9, "film's_largest_move_Å": 1.1, "top_above_the_minima_on_its_two_sides,_at_the_relaxations'_settings_eV": [0.16, 0.19]}}, "cell 3": {"search": "The potential tried 71 windows and relaxed 96 hops among 54 sites, in 61,998 force calls. The path repeats after 11.2 Å. DFT was run at 4 of its 8 tops, and at 12 of rival paths.", "highest_top": {"energy_above_the_free_gas_eV": {"r²SCAN+rVV10": 2.99, "rev-vdW-DF2": 3.13, "PBE0-D3(BJ)": 3.06, "r²SCAN": 3.3}, "r²SCAN+rVV10": {"it_is": "a converged saddle", "zero-point_energy_above_the_free_gas's_eV": 0.08, "gas's_wavenumbers_per_cm": [230, 280, 380, 480, 2390], "gas's_bonds_Å": [1.118], "nearest_contacts_Å": "N···O 2.25, N···O 2.25, N···O 2.30, N···Mg 2.33, N···O 2.57, N···O 2.58", "gas's_Bader_charge": -0.17, "from_its_centre_to_the_untouched_film's_nearest_atom_Å": 1.88, "film's_largest_move_Å": "O 0.53", "film's_strain_energy_eV": 1.36, "film's_bonds_changed": "none", "gas's_atoms_from_its_centre_Å": "N -0.10 0.19 0.51; N 0.10 -0.19 -0.51", "film's_atoms_within_4_Å_of_that_centre": "O -2.34 -0.09 0.57; O 1.51 1.42 -1.23; O -0.78 -2.31 -0.60; Si -2.18 -1.60 -0.09; Mg 0.65 -1.98 -1.91; Si 2.63 0.22 -1.03; O 0.82 -1.94 1.91; O 2.78 -0.33 0.53; O -0.13 2.77 0.68; Si 2.01 -0.86 1.91; O 1.49 0.57 2.50; Si 1.24 2.69 -0.17; O 2.38 -1.01 -2.00; Mg -2.31 0.59 2.51; Mg -0.51 -3.42 1.13; Mg -3.30 1.44 -0.61; O -2.34 -2.65 1.20; O 2.56 2.66 0.74; O -3.25 -1.71 -1.28; Mg 1.06 2.33 -3.01; O -2.86 1.15 -2.54; O -0.81 1.47 3.63"}}, "barrier_to_diffusion_eV": {"r²SCAN+rVV10": 2.59, "rev-vdW-DF2": 2.54, "PBE0-D3(BJ)": 2.61, "r²SCAN": 2.6}, "the_step_across_that_top_in_r²SCAN+rVV10": {"gas's_move_Å": 2.7, "film's_largest_move_Å": 0.6, "smallest_ring_found_that_the_gas_passes_through": "Mg₂Si₄O₆", "top_above_the_minima_on_its_two_sides,_at_the_relaxations'_settings_eV": [1.65, 0.19]}}, "cell 4": {"search": "The potential tried 70 windows and relaxed 117 hops among 71 sites, in 78,473 force calls. The path repeats after 15.5 Å. DFT was run at 4 of its 10 tops, and at 3 of rival paths.", "highest_top": {"energy_above_the_free_gas_eV": {"r²SCAN+rVV10": 3.52, "rev-vdW-DF2": 3.67, "PBE0-D3(BJ)": 3.55, "r²SCAN": 3.84}, "r²SCAN+rVV10": {"it_is": "a converged saddle", "zero-point_energy_above_the_free_gas's_eV": 0.07, "gas's_wavenumbers_per_cm": [210, 240, 310, 380, 2420], "gas's_bonds_Å": [1.117], "nearest_contacts_Å": "N···O 2.41, N···O 2.44, N···O 2.49, N···O 2.55, N···Si 2.75, N···O 2.76", "gas's_Bader_charge": -0.14, "from_its_centre_to_the_untouched_film's_nearest_atom_Å": 1.86, "film's_largest_move_Å": "O 1.57", "film's_strain_energy_eV": 2.58, "film's_bonds_changed": {"broken": {"Mg–O": 3}, "made": {"Mg–O": 2}}, "gas's_atoms_from_its_centre_Å": "N -0.29 0.04 -0.48; N 0.29 -0.04 0.48", "film's_atoms_within_4_Å_of_that_centre": "O -1.28 1.16 1.92; O -2.51 -0.65 0.16; O 0.94 1.99 -1.40; O 1.62 -0.80 -1.94; Si 2.15 0.72 -1.54; Mg 0.99 -2.47 -0.76; O -0.42 -2.74 0.69; Si -2.57 0.52 1.23; O 2.90 0.61 -0.14; Mg -1.95 -2.34 -0.43; Si 0.57 3.06 -0.16; O 2.02 -2.27 0.99; Si 0.70 -2.70 1.87; Mg -0.41 0.19 3.38; O 1.52 2.85 1.10; O 0.31 -1.62 3.04; O -1.00 3.34 0.06; Mg -1.50 0.59 -3.17; O -1.37 -1.36 -3.07; Mg 3.40 -0.99 0.86; O -3.29 1.82 0.51; O -0.64 -3.43 -1.72; Mg 3.18 1.88 1.34"}}, "barrier_to_diffusion_eV": {"r²SCAN+rVV10": 3.26, "rev-vdW-DF2": 3.2, "PBE0-D3(BJ)": 3.24, "r²SCAN": 3.27}, "the_step_across_that_top_in_r²SCAN+rVV10": {"gas's_move_Å": 3.3, "film's_largest_move_Å": 2.3, "smallest_ring_found_that_the_gas_passes_through": "Mg₃Si₃O₆", "top_above_the_minima_on_its_two_sides,_at_the_relaxations'_settings_eV": [0.6, 2.07]}}, "cell 5": {"search": "The potential tried 72 windows and relaxed 128 hops among 55 sites, in 74,972 force calls. The path repeats after 11.0 Å. DFT was run at 6 of its 25 tops, and at 10 of rival paths.", "highest_top": {"energy_above_the_free_gas_eV": {"r²SCAN+rVV10": 2.66, "rev-vdW-DF2": 2.8, "PBE0-D3(BJ)": 2.72, "r²SCAN": 2.98}, "r²SCAN+rVV10": {"it_is": "a converged saddle", "zero-point_energy_above_the_free_gas's_eV": 0.07, "gas's_wavenumbers_per_cm": [220, 230, 330, 420, 2450], "gas's_bonds_Å": [1.115], "nearest_contacts_Å": "N···O 2.28, N···Mg 2.35, N···O 2.36, N···O 2.41, N···Mg 2.44, N···O 2.49", "gas's_Bader_charge": -0.14, "from_its_centre_to_the_untouched_film's_nearest_atom_Å": 1.95, "film's_largest_move_Å": "Mg 0.84", "film's_strain_energy_eV": 1.3, "film's_bonds_changed": {"broken": {"Mg–O": 2}, "made": {"Mg–O": 3}}, "gas's_atoms_from_its_centre_Å": "N -0.44 -0.17 -0.30; N 0.44 0.17 0.30", "film's_atoms_within_4_Å_of_that_centre": "O 2.17 -0.31 -1.12; Mg 1.31 1.33 -1.67; O 0.23 -1.92 1.65; O 0.35 1.75 2.05; O 0.04 -1.69 -2.21; Mg -1.83 -1.78 -1.30; O -2.62 0.42 -1.17; O -2.09 1.79 1.05; O -2.22 -1.81 0.74; O -1.30 -0.13 2.67; Si -1.34 -1.67 2.08; Si -1.20 1.45 2.34; Mg 1.63 -2.26 -1.23; O 1.80 2.55 -0.18; Si 1.46 2.70 1.39; Si -3.15 1.56 -0.14; Si 3.62 -0.67 -0.54; Si 1.20 -3.17 1.62; O -0.06 2.44 -2.89; O 1.30 -3.75 0.09"}}, "barrier_to_diffusion_eV": {"r²SCAN+rVV10": 2.38, "rev-vdW-DF2": 2.22, "PBE0-D3(BJ)": 2.45, "r²SCAN": 2.41}, "the_step_across_that_top_in_r²SCAN+rVV10": {"gas's_move_Å": 0.8, "film's_largest_move_Å": 1.3, "top_above_the_minima_on_its_two_sides,_at_the_relaxations'_settings_eV": [0.89, 1.62]}}}, "notes_on_the_results": {"doubts": ["The search in cell 1 stopped at its limit, so a lower path is more likely to have been missed there.", "At cell 2's highest top, the film has settled 0.31 eV below its first form, even with the gas taken out, so that energy counts from the settled film.", "The search in cell 3 stopped at its limit, so a lower path is more likely to have been missed there.", "In cell 4, r²SCAN+rVV10 confirmed no saddle at 1 of the path's tops, and slid well aside and below the proposal there, so the value may be too low.", "The search in cell 4 stopped at its limit, so a lower path is more likely to have been missed there.", "The search in cell 5 stopped at its limit, so a lower path is more likely to have been missed there."]}, "run_times": ["r²SCAN+rVV10 relaxation and vibrations of the free gas, in VASP (2 atoms): 443 s on 16 vCPUs (Intel Xeon).", "single points in r²SCAN+rVV10, then rev-vdW-DF2, then r²SCAN, then PBE0-D3(BJ), in VASP, 17 runs (2 to 112 atoms): 156 to 1,520 s each on 16 vCPUs (AMD EPYC, Intel Xeon).", "r²SCAN+rVV10 relaxation of the film alone, in VASP, 13 runs (110 atoms): 108 to 855 s each on 16 vCPUs (AMD EPYC, Intel Xeon).", "the search for sites and paths with the learned potential PET-MAD-S 1.6, 5 runs (112 atoms): 6,290 to 11,080 s each on 16 vCPUs (AMD EPYC).", "r²SCAN+rVV10 relaxation of the gas at a site, in VASP, 10 runs (112 atoms): 179 to 471 s each on 16 vCPUs (AMD EPYC, Intel Xeon).", "r²SCAN+rVV10 search for the saddle at a top, in VASP, 60 runs (112 atoms): 305 to 6,172 s each on 16 vCPUs (AMD EPYC, Intel Xeon).", "r²SCAN+rVV10 relaxations from both sides of the highest top, in VASP, 5 runs (112 atoms): 998 to 2,008 s each on 16 vCPUs (AMD EPYC, Intel Xeon).", "single points in r²SCAN+rVV10, in VASP, 10 runs (110 atoms): 181 to 357 s each on 16 vCPUs (AMD EPYC, Intel Xeon).", "r²SCAN+rVV10 vibrations of the gas in the held film, in VASP, 10 runs (112 atoms): 567 to 834 s each on 16 vCPUs (AMD EPYC, Intel Xeon)."]}